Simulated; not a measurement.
{"formula": "BaIr6In12", "space_group": "R-3m", "property": "relaxed structure and formation energy", "method": {"name": "r²SCAN", "program": "our DFT code", "known_error": "On alloys and other crystals with few anions or none in our tests, it missed measured formation enthalpies by 0.05 eV per atom and volumes by 1.5% on average. Its competing phases and elements may have used any of our builds. Put on one zero, their energies agreed within 0.13 meV per atom in nine of ten, but about one magnetic run in fifty ended in another state."}, "notes": ["A learned potential took the relaxation's first steps, and DFT finished it. No distortion of lower symmetry was looked for, except any that an order of spins or orbitals brings, so the crystal may be unstable against one.", "The values with spin–orbit coupling rest on a further run, with no atom moved. All the others leave it out. In our tests on six compounds, our DFT code and VASP differed by 0.01 eV per atom on average in the coupling's effect on the formation energy.", "The hull is built from a list of measured and predicted phases of these elements, in the same method. Most of those were relaxed by a learned potential and then loosely by DFT, which in a few left the potential's cell as it was.", "In our tests the cohesive energies of 22 transition metals missed by 0.4 eV per atom on average, and a compound carries its elements' errors in proportion.", "The states at the Fermi level are averaged over about 0.1 eV.", "A label such as In1 counts that element's sites, in the structure's order.", "The formation energy is relative to bcc Ba, fcc Ir and tetragonal In.", "Our list of phases has no other structure of this formula, so none was compared."], "values": {"formation_energy_eV_per_atom": -0.301, "energy_above_hull_meV_per_atom": 35, "cohesive_energy_eV_per_atom": 4.17, "band_gap_eV": 0.0, "states_at_fermi_level_per_eV_per_atom": 0.35, "unenhanced_sommerfeld_coefficient_mJ_per_K2_per_mol_of_atoms": 0.82, "density_g_per_cm3": 10.61, "volume_Å3_per_atom": 21.97, "magnetic_order": "none", "formation_energy_with_spin_orbit_eV_per_atom": -0.288, "band_gap_with_spin_orbit_eV": 0.0, "states_at_fermi_level_with_spin_orbit_per_eV_per_atom": 0.35, "dimensions_of_bonding": 3, "is_polar": false, "nearest_neighbours_Å": {"Ir–In": 2.69, "Ba–In": 3.64}, "neighbours": {"Ba": "18 In (6 at 3.64 and 12 at 4.20 Å) and 6 Ir at 4.25 Å", "Ir": "8 In (7 at 2.69 to 2.75 and 1 at 3.32 Å), 2 Ir at 3.50 Å and 1 Ba at 4.25 Å", "In1": "4 Ir (2 at 2.74 and 2 at 2.75 Å), 7 In at 3.04 to 3.56 Å and 2 Ba at 4.20 Å", "In2": "4 Ir (1 at 2.69, 2 at 2.72 and 1 at 3.32 Å), 7 In at 3.05 to 3.56 Å and 1 Ba at 3.64 Å"}, "lowest_mixture_of_other_formulas": [{"formula": "IrIn2", "space_group": "Fm-3m", "share_of_atoms": 0.553, "formation_energy_eV_per_atom": -0.282, "structure_is_from": "Alexandria"}, {"formula": "BaIr2In5", "space_group": "Immm", "share_of_atoms": 0.421, "formation_energy_eV_per_atom": -0.428, "structure_is_from": "Alexandria"}, {"formula": "Ir", "share_of_atoms": 0.026}], "energy_above_that_mixture_meV_per_atom": 35}, "structure": {"cell": {"a": 12.472, "c": 9.297}, "sites": [["Ba", "3a", 0, 0, 0], ["Ir", "18h", 0.1389, 0.8611, 0.5969], ["In", "18g", 0.3782, 0, 0.5], ["In", "18h", 0.0895, 0.9105, 0.3311]], "relaxed_in": "r²SCAN", "before_relaxation": {"source": "a calculated one from the Alexandria database", "space_group": "R-3m", "cell": {"a": 12.604, "c": 9.369}, "sites": [["Ba", "3a", 0, 0, 0], ["Ir", "18h", 0.1391, 0.8609, 0.5982], ["In", "18g", 0.3775, 0, 0.5], ["In", "18h", 0.0893, 0.9107, 0.3322]]}}, "notes_on_the_results": {"notes": ["No lower state came from starting with parallel spins."]}, "run_times": {"relaxation_and_ground_state": ["The learned potential PET-MAD, first guess at the structure, which DFT may not use (19 atoms): 11 s on 4 vCPUs (Intel Xeon).", "Our DFT code, r²SCAN single point, 2 runs (19 atoms): 19 s (100 k-points, light settings) and 32 s (3×3×3 k-mesh, spin-polarised) on 4 vCPUs (Intel Xeon).", "Our DFT code, r²SCAN single point, 3 runs (19 atoms): from 10 s (100 k-points, spin-polarised, light settings) to 18 s (208 k-points) on 16 vCPUs (Intel Xeon), summing to 44 s.", "Our DFT code, r²SCAN relaxation (19 atoms, 100 k-points, 5 steps): 17 s on 16 vCPUs (Intel Xeon).", "Our DFT code, r²SCAN single point with band energies (19 atoms, 5×5×5 k-mesh, bands at 103 k-points): 29 s on 16 vCPUs (Intel Xeon).", "Our DFT code, r²SCAN single point with density of states (19 atoms, 54 k-points, 432-point k-mesh for the density of states): 19 s on 16 vCPUs (Intel Xeon).", "Our DFT code, r²SCAN+SOC single point with density of states (19 atoms, 54 k-points, 432-point k-mesh for the density of states): 77 s on 16 vCPUs (Intel Xeon).", "Together these used 54 vCPU-minutes."]}}